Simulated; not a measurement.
{"formula": "C16H19NO2S", "space_group": "P-1", "property": "effective masses", "method": {"name": "r²SCAN+rVV10 without spin–orbit coupling or phonons, as the bare bands' conductivity masses, averaged over each edge's carriers at 300 K", "program": "The DFT code and BoltzTraP2 26.3.1"}, "notes": ["A carrier's mass is the harmonic mean over directions.", "The distance to the next band is the least at one k-point, among the states within 0.1 eV of the edge.", "A density-of-states mass gives the effective density of states at 300 K, and can lie under the conductivity mass where a band isn't parabolic.", "Values are capped at 50 mₑ. A heavier mass is only rough, and the interpolation's noise can make it far too light.", "Coordinates of k are in the reciprocal axes of the conventional cell.", "The remaining notes are on the crystal's structure and ground state.", "In a crystal of molecules, the gap in r²SCAN+rVV10 was typically 35 to 45% narrower than by G₀W₀ in our tests."], "structure": {"cell": {"a": 7.992, "b": 8.304, "c": 10.505, "alpha": 86.66, "beta": 89.47, "gamma": 86.52}, "sites": [["C", "2i", 0.015, 0.2798, 0.0946], ["C", "2i", 0.0772, 0.0022, 0.1684], ["C", "2i", 0.0937, 0.0212, 0.8325], ["C", "2i", 0.1304, 0.1546, 0.1303], ["C", "2i", 0.1558, 0.7448, 0.9018], ["C", "2i", 0.1848, 0.673, 0.5775], ["C", "2i", 0.2009, 0.8662, 0.2086], ["C", "2i", 0.2131, 0.8968, 0.8656], ["C", "2i", 0.233, 0.1761, 0.5336], ["C", "2i", 0.2825, 0.3746, 0.3491], ["C", "2i", 0.3681, 0.6536, 0.6088], ["C", "2i", 0.3468, 0.2728, 0.4496], ["C", "2i", 0.3958, 0.9289, 0.8612], ["C", "2i", 0.3896, 0.4562, 0.2679], ["C", "2i", 0.4374, 0.5588, 0.7129], ["C", "2i", 0.4806, 0.7362, 0.5305], ["H", "2i", 0.0564, 0.3978, 0.0641], ["H", "2i", 0.1122, 0.7303, 0.6529], ["H", "2i", 0.1357, 0.1408, 0.808], ["H", "2i", 0.1392, 0.7531, 0.2254], ["H", "2i", 0.133, 0.5564, 0.5652], ["H", "2i", 0.1671, 0.7477, 0.4893], ["H", "2i", 0.1488, 0.387, 0.3317], ["H", "2i", 0.1544, 0.2544, 0.5928], ["H", "2i", 0.1489, 0.1108, 0.4763], ["H", "2i", 0.2629, 0.1754, 0.1264], ["H", "2i", 0.2994, 0.8486, 0.1372], ["H", "2i", 0.2641, 0.8923, 0.2964], ["H", "2i", 0.3033, 0.0887, 0.5972], ["H", "2i", 0.3394, 0.5302, 0.1873], ["H", "2i", 0.3782, 0.6397, 0.9807], ["H", "2i", 0.4109, 0.0587, 0.8528], ["H", "2i", 0.4304, 0.812, 0.4505], ["H", "2i", 0.4589, 0.8748, 0.7796], ["H", "2i", 0.4626, 0.8797, 0.9464], ["O", "2i", 0.1587, 0.4259, 0.7851], ["O", "2i", 0.4206, 0.35, 0.9067], ["N", "2i", 0.2704, 0.6112, 0.9378], ["S", "2i", 0.3144, 0.4704, 0.8359]], "relaxed_in": "r²SCAN+rVV10", "starting_structure": "a measured one from the Crystallography Open Database"}, "values": {"electron_mass_mₑ": 16, "electron_masses_by_direction_mₑ": {"at 18° from a": 11, "at 17° from [011]": 16, "at 24° from the normal to the ac plane": 30}, "electron_density_of_states_mass_mₑ": 9.7, "effective_density_of_conduction_states_at_300_K_per_cm3": 7.6e+20, "conduction_bottom_at": "zone-boundary point k = (0.5, 0, 0)", "distance_to_the_next_conduction_band_eV": 0.03, "hole_mass_mₑ": 12, "hole_masses_by_direction_mₑ": {"along a": 4.1, "at 5° from [011]": "over 50", "at 9° from [01−1]": "over 50"}, "hole_density_of_states_mass_mₑ": 10, "effective_density_of_valence_states_at_300_K_per_cm3": 8.1e+20, "valence_top_at": "zone-boundary point k = (0.5, 0, 0.5)", "distance_to_the_next_valence_band_eV": 0.05}, "ground_state": {"method": "r²SCAN+rVV10", "program": "dft", "energy_above_hull_meV_per_atom": 153, "magnetic_order": "none"}, "notes_on_the_results": {"notes": ["Holes, whose edge lies at the zone-boundary point k = (0.5, 0, 0.5): 4.13 mₑ along a, 100 at 5° from [011] and 710 at 9° from [01−1], with a harmonic mean of 11.8. Their density-of-states mass, with all bands and valleys, is 10.2 mₑ. At the edge's own wavevector, the next band lies 0.15 eV lower. Among the states within 0.1 eV of the edge, that vertical distance falls to about 0.05 eV.", "The remaining notes are on the crystal's structure and ground state.", "Its volume ends 8% smaller than in the measured structure from which it began. The calculation leaves out thermal and zero-point expansion."], "on_the_method": {"known_error": "We have no test on crystals of molecules or on bands as narrow as its electrons' and holes', whose masses depend strongly on the functional, and whose real carriers often hop as small polarons."}}, "run_times": {"this_property": ["r²SCAN+rVV10 single point with band energies, 6 runs (78 atoms, 18 k-points): from 14 s (bands at 2 k-points) to 99 s (bands at 320 k-points) on 16 vCPUs (Intel Xeon), summing to 5.9 min.", "BoltzTraP2, band interpolation and Boltzmann transport (78 atoms, 5 bands, 344 irreducible k-points): 3 s on 4 vCPUs (AMD EPYC).", "Together these used 95 vCPU-minutes."]}}